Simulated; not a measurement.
{"formula": "Fe3Ni3Pt2", "space_group": "Pmmm", "property": "band gap", "method": {"name": "HSE06, without phonons or spin–orbit coupling", "program": "dft", "known_error": "In our tests HSE06 closed several narrow gaps, of up to 0.3 eV, and an optical one of 0.75 eV. A zero can also be false where the real crystal has a lower symmetry."}, "notes": ["The remaining notes are on the crystal's structure and ground state.", "r²SCAN can give a metal moments that are too large, or that the real one lacks, and can choose the wrong order."], "values": {"band_gap_eV": 0.0}, "structure": {"cell": {"a": 3.664, "b": 3.684, "c": 7.379}, "sites": [["Fe", "1a", 0, 0, 0], ["Fe", "2s", 0.5, 0, 0.2535], ["Ni", "1c", 0, 0, 0.5], ["Ni", "1f", 0.5, 0.5, 0], ["Ni", "1h", 0.5, 0.5, 0.5], ["Pt", "2r", 0, 0.5, 0.2533]], "relaxed_in": "r²SCAN", "starting_structure": "a calculated one from the Materials Project"}, "ground_state": {"method": "r²SCAN", "program": "dft", "energy_above_hull_meV_per_atom": 0, "band_gap_eV": 0.0, "band_gap_with_spin_orbit_eV": 0.0, "magnetic_order": "ferromagnetic"}, "notes_on_the_results": {"notes": ["Neither spin has a gap at the Fermi level in HSE06."]}, "run_times": {"this_property": ["HSE06 single point with band energies (8 atoms, 144 k-points, bands at 8 k-points, spin-polarised): 43 s on 16 vCPUs (AMD EPYC).", "HSE06 single point (8 atoms, 144 k-points, spin-polarised): 41 s on 16 vCPUs (AMD EPYC).", "Together these used 22 vCPU-minutes."]}}